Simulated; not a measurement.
{"formula": "KEuCu2F8", "space_group": "I422", "property": "effective masses", "method": {"name": "r²SCAN without spin–orbit coupling or phonons, as the bare bands' conductivity masses, averaged over each edge's carriers at 300 K", "program": "The DFT code and BoltzTraP2 26.3.1"}, "notes": ["A carrier's mass is the harmonic mean over directions.", "The distance to the next band is the least at one k-point, among the states within 0.1 eV of the edge.", "A density-of-states mass is that of one band with both spins which would hold as many carriers.", "Spin–orbit coupling on its heavy atoms can change the masses markedly.", "The moments are held in their order, which a real crystal may have lost at 300 K. Another order, even of nearly the same energy, can halve or double a heavy mass.", "Values are capped at 50 mₑ. A heavier mass is only rough, and the interpolation's noise can make it far too light.", "Coordinates of k are in the reciprocal axes of the conventional cell.", "The remaining notes are on the crystal's structure and ground state.", "r²SCAN puts Eu's filled 4f levels too high, which narrows the gap of a compound of divalent Eu or closes it, and its volume can be 5% too small. It also binds trivalent Eu too weakly, by about 0.6 eV for each Eu atom beyond its usual error, in our test against measurement.", "Beside the open 4f shell of trivalent Ce, Eu or Yb, the gap in r²SCAN usually opens at the 4f levels, and was 4 to 8 times too narrow in our tests on five oxides.", "r²SCAN can choose the wrong magnetic order, or give one to a crystal that really has none."], "caution": "Some of these results are doubtful; see the notes after them.", "values": {"electron_mass_mₑ": 26, "electron_masses_by_direction_mₑ": {"in the ab plane": 18, "along c": "over 50"}, "electron_density_of_states_mass_mₑ": 10, "effective_density_of_conduction_states_at_300_K_per_cm3": 8.3e+20, "conduction_bottom_at": "zone-boundary point k = (0, 0, 1)", "distance_to_the_next_conduction_band_of_its_spin_eV": 4.78, "distance_to_the_conduction_bottom_of_the_other_spin_eV": 1.57, "hole_mass_mₑ": 23, "hole_masses_by_direction_mₑ": {"in the ab plane": 31, "along c": 15}, "hole_density_of_states_mass_mₑ": 20, "effective_density_of_valence_states_at_300_K_per_cm3": 2.3e+21, "valence_top_at": "zone-boundary point k = (0.5, 0.5, 0)", "distance_to_the_next_valence_band_of_its_spin_eV": 0.0, "distance_to_the_valence_top_of_the_other_spin_eV": 0.02}, "structure": {"cell": {"a": 5.669, "c": 10.39}, "sites": [["K", "2a", 0, 0, 0], ["Eu", "2b", 0, 0, 0.5], ["Cu", "4d", 0, 0.5, 0.25], ["F", "16k", 0.1475, 0.3091, 0.6252]], "relaxed_in": "r²SCAN", "starting_structure": "a calculated one, made by putting other elements into a structure from the Materials Project or the Crystallography Open Database and relaxing it with the learned potential PET-OMat"}, "ground_state": {"method": "r²SCAN", "program": "dft", "energy_above_hull_meV_per_atom": 16, "magnetic_order": "ferromagnetic"}, "notes_on_the_results": {"notes": ["Electrons, whose edge lies at the zone-boundary point k = (0, 0, 1): 18.1 mₑ in the ab plane and 250 along c, with a harmonic mean of 26.2. Their density-of-states mass, that of one band with both spins which would hold as many carriers as all their valleys do, is 10.3 mₑ. At the edge's own wavevector, the next band of its spin lies 6.16 eV higher. Among the states within 0.1 eV of the edge, that vertical distance falls to about 4.78 eV. The other spin's edge lies about 1.57 eV higher.", "The gap of these bands, 0.68 eV, is well under HSE06's, 4.02, but HSE06 can overstate the gaps of such compounds, so either may be the nearer.", "The remaining notes are on the crystal's structure and ground state.", "Its Eu has a moment of about 6 μB, which marks it as trivalent, or nearly so. The real trivalent ion has no moment in its ground state, since its orbital moment, which is left out here, cancels its spin. r²SCAN also puts its one empty majority-spin 4f level at or just above the Fermi level, which closes any real gap or makes it far too narrow."], "on_the_method": {"known_error": "We have no test on magnets or on bands as narrow as its electrons' and holes', whose masses depend strongly on the functional, and whose real carriers often hop as small polarons."}}, "run_times": {"this_property": ["r²SCAN single point with band energies, 4 runs (12 atoms, 256 k-points, spin-polarised): from 29 s (bands at 39 k-points) to 1.7 min (bands at 320 k-points) on 16 vCPUs (Intel Xeon), summing to 4.7 min.", "r²SCAN single point with band energies (12 atoms, 256 k-points, bands at 1 k-point, spin-polarised): 49 s on 4 vCPUs (Intel Xeon).", "BoltzTraP2, band interpolation and Boltzmann transport (12 atoms, 12 bands, 179 irreducible k-points): 12 s on 4 vCPUs (Intel Xeon).", "Together these used 79 vCPU-minutes."]}}